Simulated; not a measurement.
{"formula": "CsYHgSe3", "space_group": "Cmcm", "property": "relaxed structure and ground state", "method": {"name": "r²SCAN", "program": "VASP 6.6.1", "in_general": "The crystal is relaxed with density functional theory in VASP, a plane-wave PAW code, using r²SCAN, a meta-GGA functional, with spin. DFT starts from a learned potential's guess (PET-MAD or PET-OMat) where that lies near the starting structure, and from the starting structure too where the guess goes far. A few collinear magnetic orders are tried wherever a moment survives, and the relaxation keeps the starting symmetry unless such an order lowers it. All this is at 0 K, for perfectly ordered crystals, without zero-point energy, spin–orbit coupling, a Hubbard U or long-range dispersion forces. VASP gives the energies, forces and stresses, and our own optimiser moves the atoms and the cell, with the stress corrected for the finite cutoff."}, "structure": {"cell": {"a": 4.272, "b": 16.128, "c": 11.118}, "sites": [["Cs", "4c", 0, 0.2568, 0.25], ["Y", "4a", 0, 0, 0], ["Hg", "4c", 0, 0.5483, 0.25], ["Se", "4c", 0, 0.9414, 0.25], ["Se", "8f", 0, 0.3804, 0.5408]], "relaxed_in": "r²SCAN", "starting_structure": "a measured one from the Crystallography Open Database", "before_relaxation": {"space_group": "Cmcm", "cell": {"a": 4.223, "b": 15.839, "c": 10.997}, "sites": [["Cs", "4c", 0, 0.2563, 0.25], ["Y", "4a", 0, 0, 0], ["Hg", "4c", 0, 0.5472, 0.25], ["Se", "4c", 0, 0.9399, 0.25], ["Se", "8f", 0, 0.3784, 0.5416]]}}, "values": {"volume_Å3_per_atom": 31.91, "density_g_per_cm3": 5.72, "formation_energy_eV_per_atom": -1.458, "cohesive_energy_eV_per_atom": 3.6, "band_gap_eV": 1.85, "least_direct_gap_eV": 1.85, "magnetic_order": "none"}, "measured": ["Measured at 153 K: a = 4.223 Å, b = 15.839 Å and c = 10.997 Å (Mitchell et al., Inorganic Chemistry, 2003; COD 4313795). The relaxed volume is 4.1% larger. In the measured cell, the relaxed fractional coordinates put every atom within 0.04 Å of its measured place."], "notes_on_the_results": {"notes": ["Relaxed CsYHgSe₃: space group Cmcm, 12 atoms in the primitive cell, 31.91 Å³ per atom, 5.72 g/cm³", "Neighbours: Cs has 8 Se (2 at 3.66, 2 at 3.80 and 4 at 3.86 Å). Y has 6 Se (4 at 2.91 and 2 at 2.94 Å) [YSe₆ octahedron, angles 86 to 94°]. Hg has 4 Se (2 at 2.59 and 2 at 2.75 Å) [HgSe₄ tetrahedron, angles 102 to 127°]. Se1 has 2 Hg at 2.75 Å, 2 Y at 2.94 Å and 2 Cs at 3.66 Å. Se2 has 1 Hg at 2.59 Å, 2 Y at 2.91 Å and 3 Cs (1 at 3.80 and 2 at 3.86 Å). The shortest Y–Hg distance is 3.59 Å and Cs–Hg 3.98 Å.", "Formation energy: −1.458 eV per atom, from bcc Cs (space group Im-3m), hcp Y (space group P6_3/mmc, ferromagnetic in r²SCAN, unlike the real metal; the moments lower it by about 40 meV per atom), solid Hg (space group R-3m) and trigonal Se (space group P3_121).", "Magnetism: no moments survive from a start with parallel spins.", "Band gap (r²SCAN): 1.85 eV, direct, at Γ."]}, "run_times": {"this_calculation": ["VASP, r²SCAN single point (12 atoms, 20 k-points, spin-polarised, light settings): 4.7 min on 4 vCPUs (AMD EPYC).", "VASP, r²SCAN single point (12 atoms, 81 k-points): 2.4 min on 16 vCPUs (AMD EPYC).", "The learned potential PET-OMat, finite-difference Hessian to precondition DFT's relaxation (12 atoms): 10 s on 4 vCPUs (AMD EPYC).", "VASP, r²SCAN relaxation (12 atoms, 20 k-points, 4 steps): 4.4 min on 16 vCPUs (AMD EPYC).", "VASP, r²SCAN single point with band energies (12 atoms, 24 k-points, bands at 53 k-points): 3.3 min on 16 vCPUs (AMD EPYC).", "Together these used 3.0 vCPU-hours."]}}